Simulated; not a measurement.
{"formula": "NaClO4", "space_group": "Pnma", "property": "infrared spectrum", "method": {"name": "r²SCAN, from the harmonic vibrations at Γ and the Born charges", "program": "dft", "known_error": "In our tests of r²SCAN on 200 measured infrared and Raman lines of 41 crystals, half of the frequencies were within 1.6% and nine in ten within 7%, soft ones worst, but no intensity was compared with a measurement."}, "notes": ["By symmetry, the optical modes are 11Ag + 7B1g + 11B2g + 7B3g, seen in Raman spectra alone; 10B1u + 6B2u + 10B3u, seen in infrared spectra alone; and 7Au, seen in neither.", "Only a few kinds of bond are examined in naming a mode's motion, so it may also stretch others.", "The lines are at their harmonic, transverse frequencies, and a negative one is imaginary. Stability away from Γ wasn't calculated. Intensities are areas, averaged over directions and for a mole of the formula as it's written. A relative one has the largest as 100, and is null where symmetry forbids the line. Brackets give the direction of the field that is absorbed. Only the main shares of the kinetic energy are given.", "The remaining notes are on the crystal's structure and ground state.", "A real form can lie above another if it is made at high pressure or temperature. DFT can also misrank two forms, as r²SCAN puts rutile above anatase, and hcp Co above bcc.", "The gap in r²SCAN is typically 20 to 30% too narrow, by our tests."], "caution": "Some of these results are doubtful; see the notes after them.", "structure": {"cell": {"a": 7.759, "b": 5.467, "c": 7.193}, "sites": [["Na", "4c", 0.2064, 0.25, 0.2074], ["Cl", "4c", 0.0448, 0.25, 0.6765], ["O", "4c", 0.1945, 0.25, 0.5567], ["O", "4c", 0.3888, 0.25, 0.9319], ["O", "8d", 0.0486, 0.0329, 0.7931]], "relaxed_in": "r²SCAN", "starting_structure": "a calculated one from the Materials Project"}, "values": {"infrared_active_lines": 26, "strongest_line_cm-1": null, "as_calculated_for_the_unstable_structure": {"strongest_line_cm-1": 1080, "its_intensity_km_per_mol": 633, "total_intensity_km_per_mol": 2096, "highest_polar_longitudinal_frequency_cm-1": 1224, "lines": [{"frequency_cm-1": -36, "symmetry": "B3g", "relative_intensity": null, "raman_active": true, "kinetic_energy": "O 75%, Na 25%", "motion": "turns ClO₄ groups"}, {"frequency_cm-1": 39, "symmetry": "Ag", "relative_intensity": null, "raman_active": true, "kinetic_energy": "O 41%, Na 37%, Cl 22%", "motion": "shifts ClO₄ groups"}, {"frequency_cm-1": 52, "symmetry": "Au", "relative_intensity": null, "raman_active": false, "kinetic_energy": "O 71%, Cl 23%", "motion": "shifts ClO₄ groups"}, {"frequency_cm-1": 54, "symmetry": "B1g", "relative_intensity": null, "raman_active": true, "kinetic_energy": "O 46%, Na 44%"}, {"frequency_cm-1": 82, "symmetry": "B2u (∥ b)", "relative_intensity": 7, "raman_active": false, "kinetic_energy": "O 60%, Na 38%"}, {"frequency_cm-1": 86, "symmetry": "B3u (∥ a)", "relative_intensity": 0, "raman_active": false, "kinetic_energy": "O 58%, Cl 30%", "motion": "shifts ClO₄ groups"}, {"frequency_cm-1": 88, "symmetry": "Ag", "relative_intensity": null, "raman_active": true, "kinetic_energy": "O 51%, Na 39%"}, {"frequency_cm-1": 91, "symmetry": "Au", "relative_intensity": null, "raman_active": false, "kinetic_energy": "Na 61%, O 34%"}, {"frequency_cm-1": 100, "symmetry": "B3u (∥ a)", "relative_intensity": 0, "raman_active": false, "kinetic_energy": "Na 67%, O 27%"}, {"frequency_cm-1": 102, "symmetry": "B2g", "relative_intensity": null, "raman_active": true, "kinetic_energy": "Na 56%, O 29%"}, {"frequency_cm-1": 106, "symmetry": "B1g", "relative_intensity": null, "raman_active": true, "kinetic_energy": "O 90%", "motion": "turns ClO₄ groups"}, {"frequency_cm-1": 110, "symmetry": "B3g", "relative_intensity": null, "raman_active": true, "kinetic_energy": "O 71%, Na 21%"}, {"frequency_cm-1": 110, "symmetry": "B1u (∥ c)", "relative_intensity": 8, "raman_active": false, "kinetic_energy": "Na 67%, O 27%"}, {"frequency_cm-1": 112, "symmetry": "Au", "relative_intensity": null, "raman_active": false, "kinetic_energy": "O 88%", "motion": "turns ClO₄ groups"}, {"frequency_cm-1": 116, "symmetry": "B2g", "relative_intensity": null, "raman_active": true, "kinetic_energy": "O 75%, Cl 20%", "motion": "shifts ClO₄ groups"}, {"frequency_cm-1": 122, "symmetry": "B3u (∥ a)", "relative_intensity": 4, "raman_active": false, "kinetic_energy": "O 52%, Na 45%"}, {"frequency_cm-1": 124, "symmetry": "Ag", "relative_intensity": null, "raman_active": true, "kinetic_energy": "O 45%, Na 32%, Cl 22%", "motion": "shifts ClO₄ groups"}, {"frequency_cm-1": 127, "symmetry": "B3g", "relative_intensity": null, "raman_active": true, "kinetic_energy": "Na 53%, O 41%"}, {"frequency_cm-1": 129, "symmetry": "B2g", "relative_intensity": null, "raman_active": true, "kinetic_energy": "O 45%, Na 35%, Cl 19%"}, {"frequency_cm-1": 130, "symmetry": "B1u (∥ c)", "relative_intensity": 0, "raman_active": false, "kinetic_energy": "O 62%, Cl 30%", "motion": "shifts ClO₄ groups"}, {"frequency_cm-1": 132, "symmetry": "B2g", "relative_intensity": null, "raman_active": true, "kinetic_energy": "O 77%, Cl 20%", "motion": "shifts ClO₄ groups"}, {"frequency_cm-1": 139, "symmetry": "B2u (∥ b)", "relative_intensity": 10, "raman_active": false, "kinetic_energy": "O 55%, Na 43%"}, {"frequency_cm-1": 141, "symmetry": "Ag", "relative_intensity": null, "raman_active": true, "kinetic_energy": "O 52%, Na 35%"}, {"frequency_cm-1": 143, "symmetry": "B1u (∥ c)", "relative_intensity": 0, "raman_active": false, "kinetic_energy": "O 85%", "motion": "turns ClO₄ groups"}, {"frequency_cm-1": 144, "symmetry": "B1g", "relative_intensity": null, "raman_active": true, "kinetic_energy": "O 45%, Na 38%, Cl 17%", "motion": "shifts ClO₄ groups"}, {"frequency_cm-1": 148, "symmetry": "B3g", "relative_intensity": null, "raman_active": true, "kinetic_energy": "O 78%, Cl 20%", "motion": "shifts ClO₄ groups"}, {"frequency_cm-1": 154, "symmetry": "Ag", "relative_intensity": null, "raman_active": true, "kinetic_energy": "Na 57%, O 39%"}, {"frequency_cm-1": 155, "symmetry": "Au", "relative_intensity": null, "raman_active": false, "kinetic_energy": "O 74%, Na 26%", "motion": "turns ClO₄ groups"}, {"frequency_cm-1": 160, "symmetry": "B1g", "relative_intensity": null, "raman_active": true, "kinetic_energy": "O 83%", "motion": "turns ClO₄ groups"}, {"frequency_cm-1": 167, "symmetry": "B1u (∥ c)", "relative_intensity": 3, "raman_active": false, "kinetic_energy": "Na 98%"}, {"frequency_cm-1": 174, "symmetry": "B3u (∥ a)", "relative_intensity": 8, "raman_active": false, "kinetic_energy": "Na 58%, O 39%"}, {"frequency_cm-1": 175, "symmetry": "B2u (∥ b)", "relative_intensity": 0, "raman_active": false, "kinetic_energy": "O 100%", "motion": "turns ClO₄ groups"}, {"frequency_cm-1": 203, "symmetry": "B2g", "relative_intensity": null, "raman_active": true, "kinetic_energy": "Na 99%"}, {"frequency_cm-1": 448, "symmetry": "B2g", "relative_intensity": null, "raman_active": true, "kinetic_energy": "O 100%", "motion": "bends ClO₄ groups"}, {"frequency_cm-1": 450, "symmetry": "Ag", "relative_intensity": null, "raman_active": true, "kinetic_energy": "O 100%", "motion": "bends ClO₄ groups"}, {"frequency_cm-1": 458, "symmetry": "B1g", "relative_intensity": null, "raman_active": true, "kinetic_energy": "O 100%", "motion": "bends ClO₄ groups"}, {"frequency_cm-1": 459, "symmetry": "B1u (∥ c)", "relative_intensity": 0, "raman_active": false, "kinetic_energy": "O 100%", "motion": "bends ClO₄ groups"}, {"frequency_cm-1": 464, "symmetry": "B3u (∥ a)", "relative_intensity": 0, "raman_active": false, "kinetic_energy": "O 100%", "motion": "bends ClO₄ groups"}, {"frequency_cm-1": 468, "symmetry": "B3g", "relative_intensity": null, "raman_active": true, "kinetic_energy": "O 100%", "motion": "bends ClO₄ groups"}, {"frequency_cm-1": 470, "symmetry": "B2u (∥ b)", "relative_intensity": 0, "raman_active": false, "kinetic_energy": "O 100%", "motion": "bends ClO₄ groups"}, {"frequency_cm-1": 480, "symmetry": "Au", "relative_intensity": null, "raman_active": false, "kinetic_energy": "O 100%", "motion": "bends ClO₄ groups"}, {"frequency_cm-1": 606, "symmetry": "Au", "relative_intensity": null, "raman_active": false, "kinetic_energy": "O 77%, Cl 23%", "motion": "bends ClO₄ groups"}, {"frequency_cm-1": 609, "symmetry": "B2u (∥ b)", "relative_intensity": 6, "raman_active": false, "kinetic_energy": "O 78%, Cl 22%", "motion": "bends ClO₄ groups"}, {"frequency_cm-1": 612, "symmetry": "B1u (∥ c)", "relative_intensity": 5, "raman_active": false, "kinetic_energy": "O 79%, Cl 20%", "motion": "bends ClO₄ groups"}, {"frequency_cm-1": 612, "symmetry": "B3u (∥ a)", "relative_intensity": 0, "raman_active": false, "kinetic_energy": "O 79%, Cl 21%", "motion": "bends ClO₄ groups"}, {"frequency_cm-1": 616, "symmetry": "Ag", "relative_intensity": null, "raman_active": true, "kinetic_energy": "O 80%, Cl 20%", "motion": "bends ClO₄ groups"}, {"frequency_cm-1": 620, "symmetry": "B3g", "relative_intensity": null, "raman_active": true, "kinetic_energy": "O 80%, Cl 20%", "motion": "bends ClO₄ groups"}, {"frequency_cm-1": 622, "symmetry": "B2g", "relative_intensity": null, "raman_active": true, "kinetic_energy": "O 82%, Cl 18%", "motion": "bends ClO₄ groups"}, {"frequency_cm-1": 623, "symmetry": "B1g", "relative_intensity": null, "raman_active": true, "kinetic_energy": "O 80%, Cl 19%", "motion": "bends ClO₄ groups"}, {"frequency_cm-1": 631, "symmetry": "Ag", "relative_intensity": null, "raman_active": true, "kinetic_energy": "O 77%, Cl 23%", "motion": "bends ClO₄ groups"}, {"frequency_cm-1": 632, "symmetry": "B3u (∥ a)", "relative_intensity": 9, "raman_active": false, "kinetic_energy": "O 78%, Cl 22%", "motion": "bends ClO₄ groups"}, {"frequency_cm-1": 644, "symmetry": "B2g", "relative_intensity": null, "raman_active": true, "kinetic_energy": "O 81%, Cl 19%", "motion": "bends ClO₄ groups"}, {"frequency_cm-1": 647, "symmetry": "B1u (∥ c)", "relative_intensity": 0, "raman_active": false, "kinetic_energy": "O 83%, Cl 17%", "motion": "bends ClO₄ groups"}, {"frequency_cm-1": 952, "symmetry": "B3u (∥ a)", "relative_intensity": 0, "raman_active": false, "kinetic_energy": "O 99%", "motion": "stretches Cl–O symmetrically"}, {"frequency_cm-1": 952, "symmetry": "B1u (∥ c)", "relative_intensity": 0, "raman_active": false, "kinetic_energy": "O 99%", "motion": "stretches Cl–O symmetrically"}, {"frequency_cm-1": 954, "symmetry": "B2g", "relative_intensity": null, "raman_active": true, "kinetic_energy": "O 99%", "motion": "stretches Cl–O symmetrically"}, {"frequency_cm-1": 954, "symmetry": "Ag", "relative_intensity": null, "raman_active": true, "kinetic_energy": "O 99%", "motion": "stretches Cl–O symmetrically"}, {"frequency_cm-1": 1073, "symmetry": "Au", "relative_intensity": null, "raman_active": false, "kinetic_energy": "O 56%, Cl 44%", "motion": "stretches Cl–O antisymmetrically"}, {"frequency_cm-1": 1080, "symmetry": "B2u (∥ b)", "relative_intensity": 100, "raman_active": false, "kinetic_energy": "O 55%, Cl 45%", "motion": "stretches Cl–O antisymmetrically"}, {"frequency_cm-1": 1094, "symmetry": "Ag", "relative_intensity": null, "raman_active": true, "kinetic_energy": "O 58%, Cl 42%", "motion": "stretches Cl–O antisymmetrically"}, {"frequency_cm-1": 1094, "symmetry": "B3g", "relative_intensity": null, "raman_active": true, "kinetic_energy": "O 55%, Cl 45%", "motion": "stretches Cl–O antisymmetrically"}, {"frequency_cm-1": 1103, "symmetry": "B1g", "relative_intensity": null, "raman_active": true, "kinetic_energy": "O 55%, Cl 45%", "motion": "stretches Cl–O antisymmetrically"}, {"frequency_cm-1": 1116, "symmetry": "B3u (∥ a)", "relative_intensity": 2, "raman_active": false, "kinetic_energy": "O 57%, Cl 42%", "motion": "stretches Cl–O antisymmetrically"}, {"frequency_cm-1": 1118, "symmetry": "B1u (∥ c)", "relative_intensity": 79, "raman_active": false, "kinetic_energy": "O 56%, Cl 44%", "motion": "stretches Cl–O antisymmetrically"}, {"frequency_cm-1": 1128, "symmetry": "Ag", "relative_intensity": null, "raman_active": true, "kinetic_energy": "O 59%, Cl 41%", "motion": "stretches Cl–O antisymmetrically"}, {"frequency_cm-1": 1138, "symmetry": "B2g", "relative_intensity": null, "raman_active": true, "kinetic_energy": "O 56%, Cl 44%", "motion": "stretches Cl–O antisymmetrically"}, {"frequency_cm-1": 1155, "symmetry": "B3u (∥ a)", "relative_intensity": 82, "raman_active": false, "kinetic_energy": "O 58%, Cl 42%", "motion": "stretches Cl–O antisymmetrically"}, {"frequency_cm-1": 1171, "symmetry": "B2g", "relative_intensity": null, "raman_active": true, "kinetic_energy": "O 56%, Cl 44%", "motion": "stretches Cl–O antisymmetrically"}, {"frequency_cm-1": 1205, "symmetry": "B1u (∥ c)", "relative_intensity": 4, "raman_active": false, "kinetic_energy": "O 56%, Cl 44%", "motion": "stretches Cl–O antisymmetrically"}]}}, "ground_state": {"method": "r²SCAN", "program": "dft", "energy_above_hull_meV_per_atom": 83, "magnetic_order": "none"}, "notes_on_the_results": {"notes": ["The second strongest line, at 1155 cm⁻¹, is 82% as strong as the strongest, so a small error could make them change places. No line or strength counts as a value, since the structure is unstable.", "The Born charges, as means over directions and each element's atoms, are 1.20 for Na, 3.18 for Cl and −1.09 for O. A line's dipole needn't follow from the mean Born charges, since their principal values run from −1.89 to −0.69 for O.", "An imaginary frequency means that in r²SCAN the crystal would distort along that vibration. Moving the atoms along the vibration at 36i cm⁻¹ would lower the space group to P2_1/c.", "The remaining notes are on the crystal's structure and ground state.", "Another structure of this formula, a measured one (COD 8103733) in space group Cmcm, lies 17 meV per atom below the crystal."]}, "run_times": {"this_property": ["r²SCAN DFPT Γ-point phonons, permittivity and Born charges with their ground state (24 atoms, 36 k-points, further k-points of its own for the field's response): 51 s on 16 vCPUs (Intel Xeon)."]}}